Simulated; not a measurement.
{"series": "Metals through monolayer 1H-MoTe₂ with one Te vacancy in the upper face", "what_changes": "the metal", "about": "These values are gathered from the members' own records, and the series may have further members that aren't given here. A pair of members is compared in the methods that have both. The methods disagree on it if two put it in opposite orders, each by more than any stated margin, and it's otherwise too close to tell if one is within that margin. Signs are counted likewise. A percentage is null where the mean size is within the margin. Agreement between methods doesn't show that they're right.", "quantities": [{"quantity": "the barrier for one neutral atom to pass through, from where it lands on the upper face (0 where it falls into the opening; a low one can hide a deep trap, as it leaves out the energy to get away), in eV", "methods_and_checks": ["Plane-wave PAW DFT in our DFT code, on a neutral, free-standing sheet. r²SCAN+rVV10 (in TaS₂ and NbS₂, rev-vdW-DF2) relaxed the minima and paths, which the learned potential PET-MAD-S 1.6 proposed, and the other functionals are single points at its structures. The barriers are unchecked, as we found no measured one for a metal's passage through a known opening. Against related measurements, mostly on supported sheets or bulk crystals, r²SCAN+rVV10 missed two of our marks. Taking a top under the free atom's energy plus 0.3 eV as passable, it gave 4 of 5 reported outcomes (3 of them inferred with DFT's help), but not the only one that was blocked, Au at bilayer silica. For K on graphene it gave a binding 46% (0.46 eV) stronger, and a height just over 7% lower, than those on graphite, against marks of 25% and 7%. It met our marks on 6 bond lengths in graphene's holes (1.2% off on average; 4 are EXAFS fits of N-doped carbon powders) and on adatoms' sites and magnetism (5 of 6 right, but not Co's site). The search can miss a lower path or minimum. A second one, with other random starts and twice the effort, moved 5 of 58 random cases' barriers by over 0.1 eV: one down by 0.4 eV (53%), and four up by 8 to 14%. Another learned potential led DFT to a barrier over 0.1 eV lower in 2 of 27 (by 4 to 5%), and to such a deeper minimum in 1 of 28 (by 7% of its binding). Cells about twice as large moved 10 barriers by 0.05 eV on average (1.5% of their mean, but 45% of the smallest), and their binding energies by up to 7%, though the cases that depend most on the k-mesh weren't among them. In 4 cases VASP, on the same structures, differed by up to 0.02 eV in the barrier (at most 8%) and up to 0.13 eV in the binding energy (29% of that one)."], "members": [{"member": "Li", "r²SCAN+rVV10": 2.46, "HSE06+rVV10": 2.31, "rev-vdW-DF2": 2.52, "RPBE": 2.5}, {"member": "Na", "note": "On the way from below the atom meets a trap, out of which it has to climb about 3.8 eV in r²SCAN+rVV10, more than the barrier from that side.", "r²SCAN+rVV10": 3.96, "HSE06+rVV10": 3.63, "rev-vdW-DF2": 3.96, "RPBE": 4.01}, {"member": "Mg", "note": "In r²SCAN+rVV10 the cell's moment is 2 μB at the upper landing and 0 at the top, so the barrier assumes that the spin changes freely on the way.", "r²SCAN+rVV10": 3.1, "HSE06+rVV10": 3.34, "rev-vdW-DF2": 2.97, "RPBE": 2.96}, {"member": "Al", "r²SCAN+rVV10": 3.22, "HSE06+rVV10": 3.51, "rev-vdW-DF2": 3.19, "RPBE": 3.06}, {"member": "K", "r²SCAN+rVV10": 5.58, "HSE06+rVV10": 5.27, "rev-vdW-DF2": 5.45, "RPBE": 5.56}, {"member": "Ca", "note": "In r²SCAN+rVV10 the cell's moment is 2 μB at the upper landing and 0 at the top, so the barrier assumes that the spin changes freely on the way.", "r²SCAN+rVV10": 3.98, "HSE06+rVV10": 3.78, "rev-vdW-DF2": 3.82, "RPBE": 3.94}, {"member": "Sc", "r²SCAN+rVV10": 3.39, "HSE06+rVV10": 3.47, "rev-vdW-DF2": 3.33, "RPBE": 3.29}, {"member": "Ti", "note": "On the way from below the atom meets a trap, out of which it has to climb about 2.8 eV in r²SCAN+rVV10, more than the barrier from that side. A negative barrier means that those single points put the top's structure under the landing's, so that they show no barrier at that structure. In r²SCAN+rVV10 the opening holds the atom 3.6 eV more tightly than the perfect sheet does, so getting away costs more than passing.", "r²SCAN+rVV10": 3.29, "HSE06+rVV10": 2.81, "rev-vdW-DF2": 3.98, "RPBE": 3.67}, {"member": "V", "note": "From above the atom can stop at a height of 1.8 Å, but a way that never rises more than 0.1 eV above that leads on to a minimum that is 0.14 eV lower, in r²SCAN+rVV10 on the coarser k-mesh. So that minimum is taken as the landing. On the way from below the atom meets a trap, out of which it has to climb about 0.8 eV in r²SCAN+rVV10, more than the barrier from that side. A negative barrier means that those single points put the top's structure under the landing's, so that they show no barrier at that structure. In r²SCAN+rVV10 the cell's moment is 1 μB at the upper landing and 3 at the top, so the barrier assumes that the spin changes freely on the way. The top is a crossing of two electronic states, and not a smooth saddle. Other functionals would put that crossing elsewhere, so their single points there are probably too low.", "r²SCAN+rVV10": 2.55, "HSE06+rVV10": 2.07, "rev-vdW-DF2": 3.18, "RPBE": 2.85}, {"member": "Cr", "note": "On the way from below the atom meets a trap, out of which it has to climb about 2.7 eV in r²SCAN+rVV10, more than the barrier from that side.", "r²SCAN+rVV10": 2.94, "HSE06+rVV10": 3.06, "rev-vdW-DF2": 2.65, "RPBE": 2.77}, {"member": "Mn", "note": "In r²SCAN+rVV10 the cell's moment is 3 μB at the upper landing and 1 at the top, so the barrier assumes that the spin changes freely on the way. In r²SCAN+rVV10 the opening holds the atom 2.9 eV more tightly than the perfect sheet does, so getting away costs more than passing. The highest band stopped early, with forces of up to 0.07 eV/Å, though its top had settled.", "r²SCAN+rVV10": 1.73, "HSE06+rVV10": 1.79, "rev-vdW-DF2": 1.38, "RPBE": 1.67}, {"member": "Fe", "note": "In r²SCAN+rVV10 the cell's moment is 4 μB at the upper landing and 2 at the top, so the barrier assumes that the spin changes freely on the way.", "r²SCAN+rVV10": 2.89, "HSE06+rVV10": 2.85, "rev-vdW-DF2": 2.81, "RPBE": 2.74}, {"member": "Co", "note": "A negative barrier means that those single points put the top's structure under the landing's, so that they show no barrier at that structure. In r²SCAN+rVV10 the cell's moment is 1 μB at the upper landing and 3 at the top, so the barrier assumes that the spin changes freely on the way.", "r²SCAN+rVV10": 2.49, "HSE06+rVV10": 2.08, "rev-vdW-DF2": 2.88, "RPBE": 2.69}, {"member": "Ni", "r²SCAN+rVV10": 0.76, "HSE06+rVV10": 0.87, "rev-vdW-DF2": 0.88, "RPBE": 0.98}, {"member": "Cu", "note": "The highest hop stays outside the sheet, on one face, so the crossing itself is easier than the barrier.", "r²SCAN+rVV10": 2.11, "HSE06+rVV10": 1.87, "rev-vdW-DF2": 2.15, "RPBE": 1.97}, {"member": "Zn", "note": "In r²SCAN+rVV10 the cell's moment is 2 μB at the upper landing and 0 at the top, so the barrier assumes that the spin changes freely on the way.", "r²SCAN+rVV10": 2.84, "HSE06+rVV10": 3.18, "rev-vdW-DF2": 2.77, "RPBE": 2.74}, {"member": "Ga", "r²SCAN+rVV10": 3.46, "HSE06+rVV10": 3.7, "rev-vdW-DF2": 3.43, "RPBE": 3.28}, {"member": "Sr", "note": "On the way from below the atom meets a trap, out of which it has to climb about 4.6 eV in r²SCAN+rVV10, more than the barrier from that side. In r²SCAN+rVV10 the cell's moment is 2 μB at the upper landing and 0 at the top, so the barrier assumes that the spin changes freely on the way.", "r²SCAN+rVV10": 4.66, "HSE06+rVV10": 4.47, "rev-vdW-DF2": 4.64, "RPBE": 4.52}, {"member": "Y", "note": "On the way from below the atom meets a trap, out of which it has to climb about 1.0 eV in r²SCAN+rVV10, more than the barrier from that side. The highest hop stays outside the sheet, on one face, so the crossing itself is easier than the barrier.", "r²SCAN+rVV10": 3.88, "HSE06+rVV10": 4.42, "rev-vdW-DF2": 3.73, "RPBE": 3.41}, {"member": "Zr", "note": "On the way from below the atom meets a trap, out of which it has to climb about 2.0 eV in r²SCAN+rVV10, more than the barrier from that side. In r²SCAN+rVV10 the opening holds the atom 4.6 eV more tightly than the perfect sheet does, so getting away costs more than passing.", "r²SCAN+rVV10": 4.25, "HSE06+rVV10": 4.13, "rev-vdW-DF2": 4.73, "RPBE": 4.4}, {"member": "Nb", "note": "On the way from below the atom meets a trap, out of which it has to climb about 2.3 eV in r²SCAN+rVV10, more than the barrier from that side. A negative barrier means that those single points put the top's structure under the landing's, so that they show no barrier at that structure. In r²SCAN+rVV10 the cell's moment is 1 μB at the upper landing and 3 at the top, so the barrier assumes that the spin changes freely on the way. In r²SCAN+rVV10 the opening holds the atom 4.0 eV more tightly than the perfect sheet does, so getting away costs more than passing. The top is a crossing of two electronic states, and not a smooth saddle. Other functionals would put that crossing elsewhere, so their single points there are probably too low.", "r²SCAN+rVV10": 3.66, "HSE06+rVV10": 3.34, "rev-vdW-DF2": 4.33, "RPBE": 3.86}, {"member": "Mo", "note": "In r²SCAN+rVV10 the cell's moment is 0 μB at the upper landing and 4 at the top, so the barrier assumes that the spin changes freely on the way. In r²SCAN+rVV10 the opening holds the atom 3.4 eV more tightly than the perfect sheet does, so getting away costs more than passing.", "r²SCAN+rVV10": 2.28, "HSE06+rVV10": 2.17, "rev-vdW-DF2": 2.5, "RPBE": 2.43}, {"member": "Ru", "note": "On the way from below the atom meets a trap, out of which it has to climb about 0.4 eV in r²SCAN+rVV10, more than the barrier from that side. A negative barrier means that those single points put the top's structure under the landing's, so that they show no barrier at that structure.", "r²SCAN+rVV10": 3.09, "HSE06+rVV10": 3.15, "rev-vdW-DF2": 3.07, "RPBE": 2.89}, {"member": "Rh", "note": "On the way from below the atom meets a trap, out of which it has to climb about 1.0 eV in r²SCAN+rVV10, more than the barrier from that side.", "r²SCAN+rVV10": 2.62, "HSE06+rVV10": 2.78, "rev-vdW-DF2": 2.6, "RPBE": 2.46}, {"member": "Pd", "r²SCAN+rVV10": 3.28, "HSE06+rVV10": 3.38, "rev-vdW-DF2": 3.25, "RPBE": 3.17}, {"member": "Cd", "note": "In r²SCAN+rVV10 the cell's moment is 2 μB at the upper landing and 0 at the top, so the barrier assumes that the spin changes freely on the way.", "r²SCAN+rVV10": 3.37, "HSE06+rVV10": 3.33, "rev-vdW-DF2": 3.2, "RPBE": 3.16}, {"member": "In", "note": "In r²SCAN+rVV10 the cell's moment is 3 μB at the upper landing and 1 at the top, so the barrier assumes that the spin changes freely on the way.", "r²SCAN+rVV10": 3.7, "HSE06+rVV10": 3.93, "rev-vdW-DF2": 3.49, "RPBE": 3.36}, {"member": "Sn", "note": "In r²SCAN+rVV10 the cell's moment is 2 μB at the upper landing and 0 at the top, so the barrier assumes that the spin changes freely on the way.", "r²SCAN+rVV10": 4.43, "HSE06+rVV10": 4.34, "rev-vdW-DF2": 4.29, "RPBE": 4.26}, {"member": "Sb", "r²SCAN+rVV10": 5.56, "HSE06+rVV10": 5.56, "rev-vdW-DF2": 5.36, "RPBE": 5.21}, {"member": "Cs", "r²SCAN+rVV10": 5.07, "HSE06+rVV10": 5.35, "rev-vdW-DF2": 4.78, "RPBE": 4.3}, {"member": "Hf", "note": "In r²SCAN+rVV10 the cell's moment is 0 μB at the upper landing and 2 at the top, so the barrier assumes that the spin changes freely on the way. In r²SCAN+rVV10 the opening holds the atom 5.0 eV more tightly than the perfect sheet does, so getting away costs more than passing.", "r²SCAN+rVV10": 2.21, "HSE06+rVV10": 1.6, "rev-vdW-DF2": 2.47, "RPBE": 2.5}, {"member": "Ta", "note": "In r²SCAN+rVV10 the opening holds the atom 4.8 eV more tightly than the perfect sheet does, so getting away costs more than passing.", "r²SCAN+rVV10": 1.96, "HSE06+rVV10": 1.55, "rev-vdW-DF2": 2.19, "RPBE": 2.17}, {"member": "W", "note": "On the way from below the atom meets a trap, out of which it has to climb about 2.3 eV in r²SCAN+rVV10, more than the barrier from that side. A negative barrier means that those single points put the top's structure under the landing's, so that they show no barrier at that structure. In r²SCAN+rVV10 the cell's moment is 0 μB at the upper landing and 4 at the top, so the barrier assumes that the spin changes freely on the way.", "r²SCAN+rVV10": 4.52, "HSE06+rVV10": 4.33, "rev-vdW-DF2": 4.98, "RPBE": 4.57}, {"member": "Re", "note": "On the way from below the atom meets a trap, out of which it has to climb about 1.2 eV in r²SCAN+rVV10, more than the barrier from that side. A negative barrier means that those single points put the top's structure under the landing's, so that they show no barrier at that structure. In r²SCAN+rVV10 the cell's moment is 1 μB at the upper landing and 5 at the top, so the barrier assumes that the spin changes freely on the way. The top is a crossing of two electronic states, and not a smooth saddle. Other functionals would put that crossing elsewhere, so their single points there are probably too low.", "r²SCAN+rVV10": 4.56, "HSE06+rVV10": 4.51, "rev-vdW-DF2": 4.84, "RPBE": 4.35}, {"member": "Ir", "r²SCAN+rVV10": 3.18, "HSE06+rVV10": 3.29, "rev-vdW-DF2": 3.15, "RPBE": 2.93}, {"member": "Pt", "note": "On the way from below the atom meets a trap, out of which it has to climb about 1.3 eV in r²SCAN+rVV10, more than the barrier from that side.", "r²SCAN+rVV10": 3.27, "HSE06+rVV10": 3.37, "rev-vdW-DF2": 3.3, "RPBE": 3.14}, {"member": "Au", "note": "On the way from below the atom meets a trap, out of which it has to climb about 3.3 eV in r²SCAN+rVV10, more than the barrier from that side.", "r²SCAN+rVV10": 3.4, "HSE06+rVV10": 2.84, "rev-vdW-DF2": 3.74, "RPBE": 3.66}, {"member": "Pb", "note": "In r²SCAN+rVV10 the cell's moment is 2 μB at the upper landing and 0 at the top, so the barrier assumes that the spin changes freely on the way.", "r²SCAN+rVV10": 4.32, "HSE06+rVV10": 4.81, "rev-vdW-DF2": 4.1, "RPBE": 3.74}, {"member": "Bi", "r²SCAN+rVV10": 5.75, "HSE06+rVV10": 5.8, "rev-vdW-DF2": 5.49, "RPBE": 5.34}], "agreement": {"margin": 0.1, "all methods": {"on_each_member's_sign": {"agree": 39, "disagree": 0}, "on_each_pair's_order": {"agree": 591, "disagree": 76, "too_close_to_tell": 74}}, "HSE06+rVV10 against r²SCAN+rVV10": {"on_each_member's_sign": {"agree": 39, "disagree": 0}, "on_each_pair's_order": {"agree": 644, "disagree": 26, "too_close_to_tell": 71}, "mean_difference": -0.0444, "mean_absolute_difference_as_percent_of_the_mean_size": 6.7, "mean_absolute_difference_in_changes_between_members_as_percent_of_their_mean_size": 26.1}, "rev-vdW-DF2 against r²SCAN+rVV10": {"on_each_member's_sign": {"agree": 39, "disagree": 0}, "on_each_pair's_order": {"agree": 655, "disagree": 21, "too_close_to_tell": 65}, "mean_difference": 0.0464, "mean_absolute_difference_as_percent_of_the_mean_size": 6.0, "mean_absolute_difference_in_changes_between_members_as_percent_of_their_mean_size": 24.3}, "RPBE against r²SCAN+rVV10": {"on_each_member's_sign": {"agree": 39, "disagree": 0}, "on_each_pair's_order": {"agree": 658, "disagree": 17, "too_close_to_tell": 66}, "mean_difference": -0.0836, "mean_absolute_difference_as_percent_of_the_mean_size": 6.2, "mean_absolute_difference_in_changes_between_members_as_percent_of_their_mean_size": 22.4}}}, {"quantity": "the atom's binding energy in the deepest minimum that was found at the opening with the sheet's atoms in their places, from the free atom (positive where it binds), in eV", "methods_and_checks": ["Plane-wave PAW DFT in our DFT code, on a neutral, free-standing sheet. r²SCAN+rVV10 (in TaS₂ and NbS₂, rev-vdW-DF2) relaxed the minima and paths, which the learned potential PET-MAD-S 1.6 proposed, and the other functionals are single points at its structures. The barriers are unchecked, as we found no measured one for a metal's passage through a known opening. Against related measurements, mostly on supported sheets or bulk crystals, r²SCAN+rVV10 missed two of our marks. Taking a top under the free atom's energy plus 0.3 eV as passable, it gave 4 of 5 reported outcomes (3 of them inferred with DFT's help), but not the only one that was blocked, Au at bilayer silica. For K on graphene it gave a binding 46% (0.46 eV) stronger, and a height just over 7% lower, than those on graphite, against marks of 25% and 7%. It met our marks on 6 bond lengths in graphene's holes (1.2% off on average; 4 are EXAFS fits of N-doped carbon powders) and on adatoms' sites and magnetism (5 of 6 right, but not Co's site). The search can miss a lower path or minimum. A second one, with other random starts and twice the effort, moved 5 of 58 random cases' barriers by over 0.1 eV: one down by 0.4 eV (53%), and four up by 8 to 14%. Another learned potential led DFT to a barrier over 0.1 eV lower in 2 of 27 (by 4 to 5%), and to such a deeper minimum in 1 of 28 (by 7% of its binding). Cells about twice as large moved 10 barriers by 0.05 eV on average (1.5% of their mean, but 45% of the smallest), and their binding energies by up to 7%, though the cases that depend most on the k-mesh weren't among them. In 4 cases VASP, on the same structures, differed by up to 0.02 eV in the barrier (at most 8%) and up to 0.13 eV in the binding energy (29% of that one)."], "members": [{"member": "Li", "r²SCAN+rVV10": 2.62, "HSE06+rVV10": 2.85, "rev-vdW-DF2": 2.39, "RPBE": 2.19}, {"member": "Na", "r²SCAN+rVV10": 2.33, "HSE06+rVV10": 2.52, "rev-vdW-DF2": 1.96, "RPBE": 1.74}, {"member": "Mg", "r²SCAN+rVV10": 2.35, "HSE06+rVV10": 2.68, "rev-vdW-DF2": 1.76, "RPBE": 1.48}, {"member": "Al", "r²SCAN+rVV10": 4.03, "HSE06+rVV10": 4.44, "rev-vdW-DF2": 3.67, "RPBE": 3.16}, {"member": "K", "r²SCAN+rVV10": 2.67, "HSE06+rVV10": 2.85, "rev-vdW-DF2": 2.23, "RPBE": 1.86}, {"member": "Ca", "r²SCAN+rVV10": 4.05, "HSE06+rVV10": 4.14, "rev-vdW-DF2": 3.36, "RPBE": 2.87}, {"member": "Sc", "r²SCAN+rVV10": 5.4, "HSE06+rVV10": 5.42, "rev-vdW-DF2": 5.17, "RPBE": 4.53}, {"member": "Ti", "r²SCAN+rVV10": 5.42, "HSE06+rVV10": 5.41, "rev-vdW-DF2": 5.83, "RPBE": 5.08}, {"member": "V", "note": "The top is a crossing of two electronic states, and not a smooth saddle. Other functionals would put that crossing elsewhere, so their single points there are probably too low.", "r²SCAN+rVV10": 4.49, "HSE06+rVV10": 4.4, "rev-vdW-DF2": 4.75, "RPBE": 4.0}, {"member": "Cr", "r²SCAN+rVV10": 3.09, "HSE06+rVV10": 3.23, "rev-vdW-DF2": 3.09, "RPBE": 2.51}, {"member": "Mn", "note": "The highest band stopped early, with forces of up to 0.07 eV/Å, though its top had settled.", "r²SCAN+rVV10": 3.77, "HSE06+rVV10": 3.72, "rev-vdW-DF2": 3.61, "RPBE": 3.06}, {"member": "Fe", "r²SCAN+rVV10": 4.31, "HSE06+rVV10": 3.91, "rev-vdW-DF2": 4.22, "RPBE": 3.5}, {"member": "Co", "r²SCAN+rVV10": 4.24, "HSE06+rVV10": 3.55, "rev-vdW-DF2": 4.49, "RPBE": 3.64}, {"member": "Ni", "r²SCAN+rVV10": 4.42, "HSE06+rVV10": 3.77, "rev-vdW-DF2": 4.65, "RPBE": 3.83}, {"member": "Cu", "r²SCAN+rVV10": 3.74, "HSE06+rVV10": 3.54, "rev-vdW-DF2": 3.31, "RPBE": 2.68}, {"member": "Zn", "r²SCAN+rVV10": 1.86, "HSE06+rVV10": 2.16, "rev-vdW-DF2": 1.24, "RPBE": 0.74}, {"member": "Ga", "r²SCAN+rVV10": 3.56, "HSE06+rVV10": 3.91, "rev-vdW-DF2": 3.15, "RPBE": 2.47}, {"member": "Sr", "r²SCAN+rVV10": 4.1, "HSE06+rVV10": 4.29, "rev-vdW-DF2": 3.32, "RPBE": 2.77}, {"member": "Y", "r²SCAN+rVV10": 5.93, "HSE06+rVV10": 6.31, "rev-vdW-DF2": 5.61, "RPBE": 4.86}, {"member": "Zr", "r²SCAN+rVV10": 6.86, "HSE06+rVV10": 7.43, "rev-vdW-DF2": 7.11, "RPBE": 6.2}, {"member": "Nb", "note": "The top is a crossing of two electronic states, and not a smooth saddle. Other functionals would put that crossing elsewhere, so their single points there are probably too low.", "r²SCAN+rVV10": 6.13, "HSE06+rVV10": 6.57, "rev-vdW-DF2": 6.5, "RPBE": 5.44}, {"member": "Mo", "r²SCAN+rVV10": 4.48, "HSE06+rVV10": 4.69, "rev-vdW-DF2": 5.24, "RPBE": 4.04}, {"member": "Ru", "r²SCAN+rVV10": 5.58, "HSE06+rVV10": 5.22, "rev-vdW-DF2": 6.09, "RPBE": 4.9}, {"member": "Rh", "r²SCAN+rVV10": 5.32, "HSE06+rVV10": 4.98, "rev-vdW-DF2": 5.63, "RPBE": 4.48}, {"member": "Pd", "r²SCAN+rVV10": 4.77, "HSE06+rVV10": 4.35, "rev-vdW-DF2": 4.43, "RPBE": 3.46}, {"member": "Cd", "r²SCAN+rVV10": 1.5, "HSE06+rVV10": 1.91, "rev-vdW-DF2": 0.88, "RPBE": 0.23}, {"member": "In", "r²SCAN+rVV10": 2.88, "HSE06+rVV10": 3.32, "rev-vdW-DF2": 2.36, "RPBE": 1.68}, {"member": "Sn", "r²SCAN+rVV10": 3.88, "HSE06+rVV10": 4.32, "rev-vdW-DF2": 3.7, "RPBE": 2.9}, {"member": "Sb", "r²SCAN+rVV10": 4.06, "HSE06+rVV10": 4.58, "rev-vdW-DF2": 4.1, "RPBE": 3.12}, {"member": "Cs", "r²SCAN+rVV10": 2.89, "HSE06+rVV10": 3.11, "rev-vdW-DF2": 2.42, "RPBE": 1.9}, {"member": "Hf", "r²SCAN+rVV10": 7.16, "HSE06+rVV10": 7.52, "rev-vdW-DF2": 6.93, "RPBE": 6.09}, {"member": "Ta", "r²SCAN+rVV10": 7.25, "HSE06+rVV10": 7.65, "rev-vdW-DF2": 7.1, "RPBE": 6.18}, {"member": "W", "r²SCAN+rVV10": 6.12, "HSE06+rVV10": 6.44, "rev-vdW-DF2": 6.6, "RPBE": 5.37}, {"member": "Re", "note": "The top is a crossing of two electronic states, and not a smooth saddle. Other functionals would put that crossing elsewhere, so their single points there are probably too low.", "r²SCAN+rVV10": 5.95, "HSE06+rVV10": 5.85, "rev-vdW-DF2": 6.07, "RPBE": 4.96}, {"member": "Ir", "r²SCAN+rVV10": 6.66, "HSE06+rVV10": 6.57, "rev-vdW-DF2": 6.83, "RPBE": 5.61}, {"member": "Pt", "r²SCAN+rVV10": 6.3, "HSE06+rVV10": 6.12, "rev-vdW-DF2": 6.19, "RPBE": 5.04}, {"member": "Au", "r²SCAN+rVV10": 3.94, "HSE06+rVV10": 3.98, "rev-vdW-DF2": 3.54, "RPBE": 2.53}, {"member": "Pb", "r²SCAN+rVV10": 3.68, "HSE06+rVV10": 4.17, "rev-vdW-DF2": 3.53, "RPBE": 2.67}, {"member": "Bi", "r²SCAN+rVV10": 3.62, "HSE06+rVV10": 4.23, "rev-vdW-DF2": 3.75, "RPBE": 2.72}], "agreement": {"margin": 0.1, "all methods": {"on_each_member's_sign": {"agree": 39, "disagree": 0}, "on_each_pair's_order": {"agree": 619, "disagree": 70, "too_close_to_tell": 52}}, "HSE06+rVV10 against r²SCAN+rVV10": {"on_each_member's_sign": {"agree": 39, "disagree": 0}, "on_each_pair's_order": {"agree": 654, "disagree": 42, "too_close_to_tell": 45}, "mean_difference": 0.121, "mean_absolute_difference_as_percent_of_the_mean_size": 6.9, "mean_absolute_difference_in_changes_between_members_as_percent_of_their_mean_size": 22.0}, "rev-vdW-DF2 against r²SCAN+rVV10": {"on_each_member's_sign": {"agree": 39, "disagree": 0}, "on_each_pair's_order": {"agree": 675, "disagree": 21, "too_close_to_tell": 45}, "mean_difference": -0.118, "mean_absolute_difference_as_percent_of_the_mean_size": 7.7, "mean_absolute_difference_in_changes_between_members_as_percent_of_their_mean_size": 25.2}, "RPBE against r²SCAN+rVV10": {"on_each_member's_sign": {"agree": 39, "disagree": 0}, "on_each_pair's_order": {"agree": 676, "disagree": 21, "too_close_to_tell": 44}, "mean_difference": -0.895, "mean_absolute_difference_as_percent_of_the_mean_size": 20.4, "mean_absolute_difference_in_changes_between_members_as_percent_of_their_mean_size": 18.4}}}]}